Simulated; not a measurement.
{"formula": "MgHgCd2Se4", "space_group": "I-42m", "property": "Seebeck coefficient against doping and temperature", "of": {"carriers": "electrons"}, "method": {"name": "Boltzmann equation at a constant relaxation time, on r²SCAN's bands with spin–orbit coupling and without rVV10", "program": "The DFT code and BoltzTraP2 26.3.1"}, "notes": ["BoltzTraP2 interpolated the bands from 102 k-points that symmetry leaves distinct, and misses further points near the edges by about 1 meV.", "Each mass is that of one parabolic band with as many electrons and the same conductivity or Seebeck coefficient.", "The values without an axis are for grains of all orientations side by side.", "While one sign of carrier conducts, the coefficient depends on how the relaxation time changes with energy, and not on its length. The second set of values has scattering in proportion to the density of states, which in doped crystals missed measurements by more, nearly always falling short, and sometimes had the wrong sign.", "The highest power factor is sought among the dopings of 10¹⁷ to 10²¹ per cm³ that give the coefficient the carriers' own sign, and leave the Fermi level within 0.5 eV of the gap.", "Doping only moves the Fermi level in the static crystal's bands, which is crude at 10²¹ per cm³. Phonon drag and polarons are left out, and whether the crystal can be so doped or so heated isn't calculated.", "The remaining notes are on the crystal's structure and ground state.", "Without spin–orbit coupling, a narrow gap in r²SCAN+rVV10 of a compound of Sb, Te, Hg or Tl can be too wide as well as too narrow.", "With spin–orbit coupling a gap in r²SCAN+rVV10 is usually too narrow, so it needn't be nearer the real one than the gap without."], "caution": "Some of these results are doubtful; see the notes after them.", "values": {"net_doping_per_cm3": [1e+18, 1e+19, 1e+20, 1e+21], "seebeck_coefficient_microvolt_per_K": {"300 K": [-225, -78, -23, null], "600 K": [-317, -142, -46, null], "900 K": [-374, -191, -68, null]}, "seebeck_coefficient_with_scattering_by_density_of_states_microvolt_per_K": {"300 K": [-174, -43, -4, null], "600 K": [-257, -89, -9, null], "900 K": [-310, -128, -16, null]}, "seebeck_coefficient_by_axis_microvolt_per_K": {"a": {"300 K": [-226, -79, -23, null], "600 K": [-317, -142, -46, null], "900 K": [-375, -191, -69, null]}, "c": {"300 K": [-225, -78, -22, null], "600 K": [-316, -142, -45, null], "900 K": [-374, -190, -67, null]}}, "conductivity_over_relaxation_time_1e18_per_ohm_m_s": {"300 K": [0.22, 1.9, 12, null], "600 K": [0.2, 1.8, 12, null], "900 K": [0.18, 1.7, 12, null]}, "conductivity_over_relaxation_time_by_axis_1e18_per_ohm_m_s": {"a": {"300 K": [0.22, 1.9, 13, null], "600 K": [0.2, 1.8, 12, null], "900 K": [0.18, 1.7, 12, null]}, "c": {"300 K": [0.21, 1.9, 12, null], "600 K": [0.19, 1.8, 12, null], "900 K": [0.18, 1.6, 12, null]}}, "undoped_seebeck_coefficient_microvolt_per_K": {"600 K": -670, "900 K": -438}, "undoped_seebeck_coefficient_with_scattering_by_density_of_states_microvolt_per_K": {"600 K": -874, "900 K": -575}, "undoped_seebeck_coefficient_by_axis_microvolt_per_K": {"a": {"600 K": -677, "900 K": -444}, "c": {"600 K": -657, "900 K": -425}}, "undoped_conductivity_over_relaxation_time_1e18_per_ohm_m_s": {"600 K": 0.00015, "900 K": 0.0087}, "undoped_conductivity_over_relaxation_time_by_axis_1e18_per_ohm_m_s": {"a": {"600 K": 0.00015, "900 K": 0.0088}, "c": {"600 K": 0.00015, "900 K": 0.0086}}, "undoped_carriers_of_each_sign_per_cm3": {"600 K": 670000000000000.0, "900 K": 4.2e+16}, "fermi_level_above_the_conduction_band_bottom_eV": {"300 K": [0.01, 0.13, 0.47, null], "600 K": [-0.06, 0.1, 0.46, null], "900 K": [-0.14, 0.07, 0.44, null]}, "conductivity_mass_in_electron_masses": {"300 K": [0.13, 0.15, 0.23, null], "600 K": [0.14, 0.16, 0.23, null], "900 K": [0.16, 0.17, 0.24, null]}, "seebeck_mass_in_electron_masses": {"300 K": [0.12, 0.13, 0.16, null], "600 K": [0.13, 0.13, 0.17, null], "900 K": [0.13, 0.14, 0.17, null]}, "highest_power_factor_over_relaxation_time_1e10_W_per_m_K2_s": {"300 K": 1.3, "600 K": 3.7, "900 K": 6.6}, "doping_at_that_power_factor_per_cm3": {"300 K": 3e+18, "600 K": 1e+19, "900 K": 2e+19}, "seebeck_coefficient_at_that_power_factor_microvolt_per_K": {"300 K": -137, "600 K": -135, "900 K": -135}, "gap_of_these_bands_eV": 1.06}, "structure": {"cell": {"a": 6.058, "c": 12.167}, "sites": [["Mg", "2a", 0, 0, 0], ["Hg", "2b", 0, 0, 0.5], ["Cd", "4d", 0, 0.5, 0.25], ["Se", "8i", 0.2424, 0.2424, 0.1233]], "relaxed_in": "r²SCAN+rVV10", "starting_structure": "a calculated one from the Alexandria database"}, "ground_state": {"method": "r²SCAN+rVV10", "program": "dft", "energy_above_hull_meV_per_atom": 18, "magnetic_order": "none"}, "notes_on_the_results": {"notes": ["The bands have a gap of 1.06 eV, against a gap of 1.16 eV without spin–orbit coupling.", "Within 0.3 eV of their bottom, the conduction bands have minima at Γ (one valley).", "The undoped values hang on the gap, and the coefficient above all on the assumption that electrons and holes have the same relaxation time. At 600 and 900 K they hold only for a perfect crystal, since a real one's defects can outnumber so few carriers. At 600 K the coefficient can be tens of μV/K off, since the sums count no state over 18 kT from the Fermi level. At 300 K the gap is too wide for the sums to give them.", "A null Seebeck coefficient at one doping is where the Fermi level would lie over 0.5 eV beyond the gap, which wasn't calculated."], "on_the_method": {"known_error": "In our only tests with gaps over 1 eV in r²SCAN, on three oxides and TiCoSb, whose gaps reach 2.2 eV, it fell short of all 14 measured coefficients, typically by a third."}}, "run_times": {"this_property": ["r²SCAN single point, 2 runs (8 atoms): 9 s (75 k-points) and 14 s (200 k-points) on 4 vCPUs (AMD EPYC).", "r²SCAN single point with band energies, 2 runs (8 atoms, 75 k-points): 12 s (bands at 3 k-points) and 16 s (bands at 49 k-points) on 4 vCPUs (AMD EPYC).", "r²SCAN+SOC single point with band energies, 4 runs (8 atoms, 75 k-points): from 13 s (bands at 12 k-points) to 31 s (bands at 64 k-points) on 16 vCPUs (AMD EPYC), summing to 83 s.", "BoltzTraP2, band interpolation and Boltzmann transport (8 atoms, 14 bands, 102 irreducible k-points): 8 s on 4 vCPUs (AMD EPYC).", "BoltzTraP2, band interpolation and search for valleys (8 atoms, 14 bands, 102 irreducible k-points): 6 s on 4 vCPUs (AMD EPYC).", "Together these used 26 vCPU-minutes."]}}